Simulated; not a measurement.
{"fragment": "chd", "formula": "C6H8", "abbreviations": {"chd": "1,3-cyclohexadiene, C6H8"}, "face": "Ir(211)", "about": "Part of a network of reactions for the thermal atomic layer deposition of Ir on itself. The slab was cut from the crystal at rev-vdW-DF2's lattice (a = 3.859 Å), and is 8.5 Å thick, with its lowest 50% of atoms held. It has (111) terraces three atoms wide, between (100) steps. In rev-vdW-DF2's tests of this slab with Cl, CO and an adatom, a finer k-mesh than the energies' moved an energy of adsorption by up to 0.008 eV (0.4%), a wider cell (where the site was the same) by 0.009 eV (0.5%), and more held layers by 0.02 eV (1.2%), where the percentages are of those energies' mean size.", "method": "Plane-wave PAW DFT. rev-vdW-DF2 made the structures and vibrations, from starts that learned potentials proposed, and r²SCAN+rVV10, optB88-vdW and RPBE are single points on those structures. optB88-vdW is close kin to rev-vdW-DF2, so their agreement shows little, and RPBE has no dispersion, so it binds large fragments too weakly. A star marks what is adsorbed. Each fragment is alone in its cell on a clean face, where a film that grows is crowded and rough. Energies are electronic, with no zero-point energy unless they say so. The slab is Ir72, with its lowest 36 atoms held, in a cell of 1.09 nm² by 25 Å, with a dipole correction. Its k-mesh is 2×2 shifted for structures and 3×3 shifted for energies, which are extrapolated from a Gaussian smearing of 0.2 eV. Each energy had a search for lower electronic states. rev-vdW-DF2's also tested for a magnet, and the other methods have spin only where it found one. Free molecules and solids were relaxed in rev-vdW-DF2 too, in cells and meshes of their own, and each method has one cutoff for them and the slab. Atoms count as bonded within 1.22 times the sum of their covalent radii plus 0.1 Å, and hollows of different stacking aren't told apart. Wavenumbers are with the slab held still, so by the reduced mass the stretch of a bond to one of its atoms is too low, by up to about half where that atom is much the lighter.", "search": "The learned potential PET-MAD relaxed 112 starts, which were made by docking it at random sites. It then tried 96 changes to the lowest. Another learned potential relaxed 144 more starts. DFT relaxed 3 of the proposed structures.", "known_errors": ["Against 9 binding energies of H, O and small molecules on Ru, Rh and Ir, derived from measurements, the mean absolute error was 0.33 eV (29% of the mean size) in rev-vdW-DF2, 0.49 (43%) in r²SCAN+rVV10, 0.33 (29%) in optB88-vdW and 0.29 (25%) in RPBE. In rev-vdW-DF2, all of them were too strong. RPBE's error is mostly that of NH₃ and two alkanes, which it binds too weakly or not at all. In rev-vdW-DF2, 7 differences between them of over 0.2 eV (0.61 on average) were 25% off, and 100% had the right sign. So rev-vdW-DF2 missed our pass mark (0.2 eV and 25%, with differences under 50% off and 85% right in sign). Trends between faces are barely tested. No measured case had a halogen, a precursor or a large ligand, or was on Mo or a compound.", "A random 75 early fragments were searched again, about three times as hard and from another seed. In rev-vdW-DF2 that found a state over 0.1 eV lower (3% of a mean formation energy) in 6 of them, by at most 0.8 eV. The larger ones among them had had about 50 to 65 starts on PET-MAD, where later ones have 112."], "first_starts_that_became_something_else_on_PET-MAD": {"cyclo[CCHCH2CH2CHCH]* + H*": 8, "cyclo[CCH2CH2CHCHCH]* + H*": 2, "cyclo[CH(CH)CH2CH2CHCH]*": 1}, "adsorption_energy_eV": {"reaction": "chd(g) → chd*", "rev-vdW-DF2": -3.42, "r²SCAN+rVV10": -3.89, "optB88-vdW": -3.31, "RPBE": -2.04, "range": "1.85 eV, 58% of their mean size (0.58 eV without RPBE)", "signs": "agree"}, "formation_energy_eV": {"reaction": "6 CH4(g) → chd* + 8 H2(g)", "rev-vdW-DF2": 3.13, "r²SCAN+rVV10": 3.51, "optB88-vdW": 3.19, "RPBE": 5.22, "range": "2.09 eV, 56% of their mean size (0.38 eV without RPBE)", "signs": "agree"}, "desorption": {"about": "Whole, by detailed balance with an ideal gas, assuming that every collision sticks with no barrier, on 15 sites a nm². It may react sooner. The adsorbate's atoms vibrate harmonically on a rigid slab, with imaginary modes and those under 50 cm⁻¹ raised to that, which understates the entropy of what is loosely bound.", "°C": [200, 300, 400], "rev-vdW-DF2_zero_point_change_on_adsorbing_eV": 0.03, "free_energy_of_adsorption_at_10_Pa_eV": {"rev-vdW-DF2": [-2.02, -1.74, -1.46], "r²SCAN+rVV10": [-2.49, -2.21, -1.93], "optB88-vdW": [-1.91, -1.63, -1.35], "RPBE": [-0.65, -0.36, -0.08]}, "log10_rate_constant_per_s": {"rev-vdW-DF2": [-17.6, -11.4, -7.0], "r²SCAN+rVV10": [-22.6, -15.5, -10.5], "optB88-vdW": [-16.4, -10.4, -6.2], "RPBE": [-2.9, 0.7, 3.3], "range": [19.7, 16.2, 13.8], "range_without_RPBE": [6.2, 5.1, 4.3]}}, "in_rev-vdW-DF2": {"bonded": "C to 1 Ir (×4)", "bonds_to_the_slab_Å": {"C1–Ir(s)": [2.2], "C3–Ir(s)": [2.17], "C5–Ir(s)": [2.18], "C13–Ir(s)": [2.17]}, "own_bonds_Å": {"C1–C3": 1.47, "C3–C5": 1.43, "C5–C7": 1.52, "C7–C10": 1.53, "C1–C13": 1.43, "C10–C13": 1.51}, "bader_charge_e": -0.03, "bader_charges_e": {"C1": -0.08, "C3": -0.09, "C5": -0.09, "C7": 0.04, "C10": 0.06, "C13": -0.09}, "work_function_eV": {"clean": 5.53, "with_it": 4.59}, "d_band_centre_of_the_bonded_atoms_when_clean_eV": -1.9, "largest_move_of_a_slab_atom_Å": 0.1, "wavenumbers_cm-1": "67 91 111 197 216 358 384 421 508 527 570 712 800 807 831 867 874 892 937 972 993 1058 1110 1134 1161 1213 1265 1299 1327 1357 1384 1395 1417 1430 2749 2885 2950 2972 3013 3044 3054 3063", "poses_and_their_eV_above_it_on_the_structures_mesh": [["C to 1 Ir (×4)", 0.0], ["C to 1 Ir (×4)", 0.02], ["C to 1 Ir (×4)", 0.52]], "structure_Å": "C1 0.00 0.00 1.92; H2 0.36 1.03 1.92; C3 1.01 -1.06 2.00; H4 2.04 -0.77 2.19; C5 0.60 -2.42 2.19; H6 1.36 -3.11 2.57; C7 -0.84 -2.79 2.52; H8 -0.84 -3.54 3.33; H9 -1.31 -3.31 1.66; C10 -1.71 -1.60 2.92; H11 -2.77 -1.84 2.77; H12 -1.58 -1.41 4.01; C13 -1.37 -0.30 2.24; H14 -1.99 0.55 2.54; Ir(s) -1.16 -0.28 0.08; Ir(s) 0.98 -2.06 0.07"}, "run_times": ["a search for a fragment's poses with the learned potential PET-MAD (86 atoms): 570 s on 16 vCPUs (AMD EPYC).", "relaxations with a learned potential, and not DFT (86 atoms): 24 s on one shared H100.", "rev-vdW-DF2 relaxation of a slab, 4 runs (72 to 86 atoms): 37 to 430 s each on 16 vCPUs (AMD EPYC, Intel Xeon).", "rev-vdW-DF2 single point on a slab, with a search for lower electronic states, 3 runs (72 to 86 atoms): 23 to 487 s each on 16 vCPUs (AMD EPYC, Intel Xeon).", "r²SCAN+rVV10 single point on a slab, with a search for lower electronic states, 2 runs (72 to 86 atoms): 120 to 382 s each on 16 vCPUs (AMD EPYC, Intel Xeon).", "optB88-vdW single point on a slab, with a search for lower electronic states, 2 runs (72 to 86 atoms): 48 to 68 s each on 16 vCPUs (AMD EPYC).", "RPBE single point on a slab, with a search for lower electronic states, 2 runs (72 to 86 atoms): 37 to 110 s each on 16 vCPUs (AMD EPYC, Intel Xeon).", "rev-vdW-DF2 force constants of an adsorbate by finite differences in the DFT code, 3 runs (86 atoms): 852 to 1,875 s each on 16 vCPUs (Intel Xeon)."]}